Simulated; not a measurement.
{"step": "H2O* + Cl* → HCl* + OH*", "face": "Ni₂Al₃(10-11)", "about": "Part of a network of reactions for the thermal atomic layer deposition of Ni2Al3 on itself. The slab was cut from the crystal at rev-vdW-DF2's lattice (a = 4.023, c = 4.895 Å), and is 8.5 Å thick, with its lowest 56% of atoms held and Al outermost. In rev-vdW-DF2 it had the lowest surface energy of 27 endings of 9 low-index faces that aren't polar, each in its smallest cell, at chemical potentials midway between those of the film's equilibria with its two neighbouring solids. In rev-vdW-DF2's tests of this slab with Cl, CO and an adatom, a finer k-mesh than the energies' moved an energy of adsorption by up to 0.01 eV (0.9%), a wider cell (where the site was the same) by 0.01 eV (0.9%), and more held layers by 0.04 eV (2.9%), where the percentages are of those energies' mean size.", "method": "Plane-wave PAW DFT in our DFT code. rev-vdW-DF2 made the structures and vibrations, from starts that learned potentials proposed, and r²SCAN+rVV10, optB88-vdW and RPBE are single points on those structures. optB88-vdW is close kin to rev-vdW-DF2, so their agreement shows little, and RPBE has no dispersion, so it binds large fragments too weakly. A star marks what is adsorbed. Each fragment is alone in its cell on a clean face, where a film that grows is crowded and rough. Energies are electronic, with no zero-point energy unless they say so. The slab is Al60Ni30, with its lowest 50 atoms held, in a cell of 1.21 nm² by 25 Å, with a dipole correction. Its k-mesh is 2×2 shifted for structures and 3×3 for energies, which are extrapolated from a Gaussian smearing of 0.2 eV. Each energy had a search for lower electronic states. rev-vdW-DF2's also tested for a magnet, and the other methods have spin only where it found one. Wavenumbers are with the slab held still, so by the reduced mass the stretch of a bond to one of its atoms is too low, by up to about half where that atom is much the lighter. Reactants and products are each at their lowest found, and apart, from runs that aren't among those timed here. Atoms count as bonded within 1.22 times the sum of their covalent radii plus 0.1 Å, and hollows of different stacking aren't told apart.", "search": "The learned potential PET-MAD began 18 scans and 40 guesses with the bonds half made, and refined the lowest, which it also tried at 24 other places. Another learned potential climbed from 32 copies of the lowest tops. DFT tried 4 of the lowest paths, and a lower one may exist. Moves between sites and conformers are taken to be faster than the step. One calculator jumped between all these structures, which is the likely cause of any warning on its trajectory's energy.", "known_errors": ["Against 15 barriers of small molecules on Ru, Rh, Ir and NiAl, derived from measurements (three are those of functionals that match molecular beams, one of them RPBE), the mean absolute error was 0.41 eV (46% of the mean size) in rev-vdW-DF2, 0.50 (55%) in r²SCAN+rVV10, 0.35 (39%) in optB88-vdW and 0.16 (18%) in RPBE. On average rev-vdW-DF2 put the 7 from the gas 0.56 eV (77%) too low, the 5 splittings on the surface 0.29 eV (31%) too low and the 3 recombinations 0.28 eV (22%) too high. In rev-vdW-DF2, 29 differences between them of over 0.2 eV (0.87 on average) were 58% off, and 86% had the right sign. So rev-vdW-DF2 missed our pass mark (0.2 eV and 25%, with differences under 50% off and 85% right in sign). RPBE met it. Trends between faces are barely tested. No measured case had a halogen, a precursor or a large ligand, or was on Mo or a silicide.", "A random 162 steps were searched again on PET-MAD alone, about three times as hard and from another seed. In rev-vdW-DF2 its top was over 0.1 eV lower (about 14% of a typical barrier) in 24, and that much higher in 11. Only 10 of the lower ones were converged saddles that lead to the products, and those were at most 0.5 eV lower.", "As a test of the program alone, VASP made r²SCAN+rVV10 single points on the same structures for 1099 steps of smaller fragments without spin. Its barriers differed from our DFT code's by a mean 0.004 eV (0.6% of their mean size), and by at most 0.03."], "outcome": "The top is a saddle that was converged on DFT's forces, with a negative curvature along its mode. DFT relaxations from its two sides gave the structures before and after it. Those could stop at 0.05 eV/Å, so either may be a shelf and no true minimum.", "top_above_the_reactants_eV": {"rev-vdW-DF2": 0.78, "r²SCAN+rVV10": 0.87, "optB88-vdW": 0.73, "RPBE": 0.66, "range": "0.21 eV, 28% of their mean size (0.14 eV without RPBE)"}, "reaction_energy_eV": {"rev-vdW-DF2": 0.69, "r²SCAN+rVV10": 0.79, "optB88-vdW": 0.67, "RPBE": 0.67, "range": "0.12 eV, 17% of their mean size (0.12 eV without RPBE)", "signs": "agree"}, "rates": {"about": "By transition-state theory, at kT/h over the highest in free energy of the top and the two sides, with no tunnelling, diffusion or count of equivalent paths. Where two fragments meet, a constant is per site, and is to be multiplied by both coverages. The adsorbate's atoms vibrate harmonically on a rigid slab, with imaginary modes and those under 50 cm⁻¹ raised to that, which understates the entropy of what is loosely bound.", "°C": [200, 300, 400], "forward": {"rev-vdW-DF2_zero_point_change_to_the_top_eV": -0.11, "rev-vdW-DF2_prefactor_over_the_top_at_300_°C_per_s": "1.4e+13", "log10_rate_constant_per_s": {"rev-vdW-DF2": [6.0, 7.3, 8.2], "r²SCAN+rVV10": [5.0, 6.4, 7.5], "optB88-vdW": [6.5, 7.7, 8.5], "RPBE": [7.2, 8.3, 9.0], "range": [2.2, 1.9, 1.5], "range_without_RPBE": [1.5, 1.3, 1.0]}}, "backward": {"rev-vdW-DF2_zero_point_change_to_the_top_eV": 0.0, "rev-vdW-DF2_prefactor_over_the_top_at_300_°C_per_s": "6.7e+12", "log10_rate_constant_per_s": {"rev-vdW-DF2": [11.9, 12.1, 12.2], "r²SCAN+rVV10": [11.9, 12.0, 12.2], "optB88-vdW": [12.1, 12.2, 12.3], "RPBE": [12.8, 12.9, 12.9], "range": [0.9, 0.9, 0.7], "range_without_RPBE": [0.2, 0.2, 0.1]}}}, "in_rev-vdW-DF2": {"apart": {"H2O*": "O to 1 Al", "Cl*": "Cl to 2 Al", "HCl*": "no bond to the slab", "OH*": "O to 2 Al"}, "along_the_path": {"before": {"eV_against_the_top_on_the_structures_mesh": -1.06, "parting_O1–H3_Å": 1.02, "forming_H3–Cl4_Å": 1.94, "bonded": "O to 1 Al; Cl to 1 Al"}, "top": {"eV_against_the_top_on_the_structures_mesh": 0.0, "parting_O1–H3_Å": 2.55, "forming_H3–Cl4_Å": 1.3, "bonded": "O to 2 Al"}, "after": {"eV_against_the_top_on_the_structures_mesh": -0.08, "parting_O1–H3_Å": 3.43, "forming_H3–Cl4_Å": 1.33, "bonded": "O to 2 Al"}}, "at_the_top": {"bonds_to_the_slab_Å": {"O1–Al(s)": [1.94, 1.95]}, "own_bonds_Å": {"O1–H2": 0.98, "H3–Cl4": 1.3}, "bader_charge_e": -0.99, "bader_charges_e": {"O1": -1.48, "H2": 0.55, "H3": 0.26, "Cl4": -0.32}, "work_function_eV": {"clean": 3.87, "with_it": 4.07}, "largest_move_of_a_slab_atom_Å": 0.36, "wavenumbers_cm-1": "209i 10 25 55 178 212 263 414 466 824 2660 3604", "structure_Å": "O1 0.00 0.00 1.54; H2 0.65 0.17 2.26; H3 -1.41 -1.76 2.72; Cl4 -1.39 -2.13 3.97; Al(s) 0.34 -1.31 0.16; Al(s) -0.24 1.36 0.17"}}, "notes_on_the_results": {"doubts": ["The minimum just before the top, with the reactants side by side, lies 0.28 eV below them apart, so the barrier from there is that much higher."]}, "run_times": ["a search for a fragment's poses with the learned potential PET-MAD (93 atoms): 120 s on 16 vCPUs (AMD EPYC).", "a search for a step's saddles with the learned potential PET-MAD (94 atoms): 2,577 s on 16 vCPUs (Intel Xeon).", "rev-vdW-DF2 search for a saddle and its ends in our DFT code, with the learned potential PET-MAD choosing the steps, 2 runs (94 atoms): 2,129 to 2,435 s each on 16 vCPUs (AMD EPYC, Intel Xeon).", "rev-vdW-DF2 relaxation of a slab in our DFT code (90 atoms): 31 s on 16 vCPUs (AMD EPYC).", "rev-vdW-DF2 single point on a slab in our DFT code, with a search for lower electronic states, 3 runs (90 to 94 atoms): 43 to 650 s each on 16 vCPUs (Intel Xeon).", "r²SCAN+rVV10 single point on a slab in our DFT code, with a search for lower electronic states, 2 runs (90 to 94 atoms): 121 to 135 s each on 16 vCPUs (AMD EPYC).", "optB88-vdW single point on a slab in our DFT code, with a search for lower electronic states, 2 runs (90 to 94 atoms): 32 to 58 s each on 16 vCPUs (AMD EPYC, Intel Xeon).", "RPBE single point on a slab in our DFT code, with a search for lower electronic states, 2 runs (90 to 94 atoms): 42 to 60 s each on 16 vCPUs (AMD EPYC, Intel Xeon).", "searches for saddles and their ends with a learned potential, and not DFT (94 atoms): 35 s on one shared H100.", "rev-vdW-DF2 force constants of an adsorbate by finite differences in our DFT code (94 atoms): 590 s on 16 vCPUs (Intel Xeon)."]}